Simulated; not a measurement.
{"formula": "MgFeF4", "space_group": "Cmmm", "property": "quasiparticle band gap", "method": {"name": "G₀W₀ from r²SCAN, without phonons or spin–orbit coupling, but for the values that name the coupling", "program": "VASP 6.6.1", "known_error": "In our tests on 16 magnetic insulators of 3d metals, G₀W₀ from r²SCAN missed the measured gap, mostly an optical one, by 0.35 eV on average and by 1.1 at worst, and was usually too narrow."}, "notes": ["The d orbitals of Fe are filled as in the ground state, but neither r²SCAN nor G₀W₀ has a U.", "Whether the gap is direct is judged in the zone of the magnetic cell, which is twice as large as the crystal's primitive cell and folds its bands.", "Excitations within a partly filled d shell can absorb light far below this gap.", "VASP gives the quasiparticle levels, in the ground state's magnetic order, and our own scripts extrapolate them in k-points and basis and interpolate them between k-points.", "The remaining notes are on the crystal's structure and ground state.", "r²SCAN+U can choose the wrong magnetic order, or give one to a crystal that really has none."], "caution": "Some of these results are doubtful; see the notes after them.", "values": {"band_gap_eV": 5.81, "gap_type": "direct, or nearly so", "least_direct_gap_eV": 5.81, "numerical_error_eV": 0.1, "band_gap_with_spin_orbit_eV": 5.81, "band_gap_in_r²SCAN_eV": 1.04, "quasiparticle_weight_at_valence_top": 0.77, "quasiparticle_weight_at_conduction_bottom": 0.77}, "structure": {"cell": {"a": 6.608, "b": 6.663, "c": 3.155}, "sites": [["Mg", "2a", 0, 0, 0], ["Fe", "2c", 0.5, 0, 0.5], ["F", "4h", 0.1928, 0, 0.5], ["F", "4i", 0, 0.2935, 0]], "relaxed_in": "r²SCAN+U (U = 2.5 eV on Fe)", "starting_structure": "a calculated one from the Open Quantum Materials Database"}, "ground_state": {"method": "r²SCAN+U", "program": "our DFT code", "energy_above_hull_meV_per_atom": 13, "band_gap_eV": 3.26, "magnetic_order": "antiferromagnetic", "kind_of_order_is_decided_in_this_method": false}, "notes_on_the_results": {"notes": ["Other k-points, in another valley or along a flat band, lie so near an edge in energy that whether the gap is direct is too close to tell.", "By their charge within the atoms' spheres, the states at the top are 91% Fe d, and those at the bottom 83% Fe d. In these runs r²SCAN's own gap is 1.04 eV. The electrons' permittivity ε∞, in the RPA on r²SCAN's orbitals, is 2.1 on the finest mesh. The quasiparticles' weights Z are 0.77 at the top and 0.77 at the bottom.", "Convergence: meshes of 4 and 16 k-points, with the screening and the empty bands cut off at 100 eV, put the two edge states 6.25 eV apart. Extrapolating the mesh changes that by 0.00 eV, and extrapolating the basis by −0.44 eV. These steps are numerical, and only their sum is G₀W₀'s gap. The basis's effect was found on a coarse mesh, with cutoffs of up to 390 eV, and carried to these states by a fit on their orbitals. The gap's numerical error is about ±0.10 eV, mostly from the basis.", "With spin–orbit coupling and the spins along c, the gap is 5.81 eV. The shifts are those of like states in self-consistent r²SCAN+U, at the edges' k-points and others near them in energy. That run has a U of 4 eV, starts from the collinear filling of the d orbitals, and tries no other.", "The remaining notes are on the crystal's structure and ground state.", "The magnetic order is undecided, since the lowest states are too close to rank with confidence.", "The gap depends on the order: in r²SCAN+U and on the same k-points, another state, with a net moment of 4.0 μB per formula unit, has a gap that is 0.19 eV narrower."]}, "run_times": {"this_property": ["Our DFT code, r²SCAN+U single point with band energies (12 atoms, 256 k-points, bands at 3 k-points, spin-polarised): 8 s on 16 vCPUs (Intel Xeon)."]}}